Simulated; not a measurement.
{"material": "amorphous SiO₂/largely crystalline HfO₂ with an oxide layer of 50% Mg and 50% V, at 3.6×10¹⁴ cations/cm²", "family": "thinner and thicker dipole layers between amorphous silica and largely crystalline hafnia", "design": {"dopant": "V", "codopant": "Mg", "share": 50, "cations": 4}, "added_cations_1e14_per_cm2": {"Mg": 1.81, "V": 1.81}, "method": "Learned potentials made this structure. NEP89 quenched the two films, and PET-MAD relaxed them, and then, with every mass set to 25 u, melted the middle of the stack at 5000 K, held it at 3200 K for 4.5 ps, cooled it to 1400 K in 9 ps and then to 100 K, and relaxed it. r²SCAN at 500 eV (PAW, Γ point, dipole correction) then relaxed it for up to 12 steps, towards 0.12 eV/Å. Atoms tagged 0 stayed where the potentials put them, and those tagged 2 moved as one body. The undoped stacks' and crystalline oxides' values were calculated beforehand in the DFT code, with the same PAW files. A threshold shift is the vacuum step of a blank, which is the same stack with a layer of HfO₂, less this stack's. The blank's layer has as many cations as this one. What HSE06 adds to the blank is taken from a blank with eight. No cell was tested for whether bonds still join the silica to the hafnia.", "check_against_measurements": "At this dose the method failed its check. With La, Al and Y, mean shifts from the blank were 0.165 V off, where predicting no shift gives 0.166, though the three came out in the measured order. From the stack with no layer, which wasn't the check's zero, they were 0.05 V off. The measured values were interpolated or scaled from other doses, and the other elements and quantities are unchecked at this one. Measured with Mg alone, in other stacks: −0.2 V (Ritzenthaler et al., ICICDT 2015) and −0.5 V (Sato et al., VLSI Symposium 2008), both at unknown doses. No measured shift was compared for V.", "limits": "There is no silicon channel, gate metal or fixed charge, and the layer was put at the interface by hand. The potentials have no explicit long-range electrostatics. PET-MAD's energies favour large dipoles more than r²SCAN's do, so it probably exaggerates differences between layers. The slab's free faces can set its gap. The melt's height is fixed by an assumed volume for each oxide, which the added thickness mostly repeats.", "note": "This is one small glass. Its step scatters from glass to glass by 0.6 to 1.2 V, depending on the layer, so only the mean of many is a prediction. A state's shares are as the DFT code divides it among the atoms, and another division would give other shares.", "zero_of_the_shifts": "The blank only adds HfO₂ to HfO₂, which should shift nothing, yet its vacuum step lies 0.21 ± 0.05 V from that of the stack with no layer, for an unknown cause. So the zero of these shifts is unsure by about that much, and those from the blank were mostly more negative than the measured ones. This layer's mean shift is negative from the blank and positive from the stack with no layer, so the calculation doesn't show which way it moves a threshold.", "threshold_shift_of_all_cells_V": {"mean": -0.188, "standard_error": 0.069, "cells": 125, "mean_from_the_stack_with_no_layer": 0.022}, "r2SCAN": {"vacuum_step_hafnia_less_silica_eV": -2.107, "slab_gap_eV": 1.996, "highest_filled_state_shares": {"O": 0.93, "Si": 0.04, "Hf": 0.01, "Mg": 0.01, "V": 0.0}, "lowest_empty_state_shares": {"O": 0.26, "Si": 0.01, "Hf": 0.02, "Mg": 0.0, "V": 0.71}, "threshold_shift_V": -0.139, "largest_force_left_eV_per_angstrom": 0.09, "dopants": {"Mg": {"effective_coordination_number": 3.73, "oxygen_bond_angstrom": 1.955, "share_of_its_oxygens_on_Si": 0.44, "share_of_its_oxygens_on_Hf": 0.44}, "V": {"effective_coordination_number": 4.33, "oxygen_bond_angstrom": 1.771, "share_of_its_oxygens_on_Si": 0.56, "share_of_its_oxygens_on_Hf": 0.33}}, "Si_O_Si_bridges": 42, "oxygens_on_one_Si": 12, "O_O_bonds": 0}, "structure_from_the_learned_potentials": {"cell_angstrom": [10.5, 10.5, 28.0], "elements": "O O O O Si Si O Si Si Si Si O O Si O O O O Si O O O Si O O O Si Si O Si Si Si Si O O O O Si O O O Si O Si O O O O Si O O O O O O Si Si O Si O O O O O Si O O O O Si O O Hf O O O O O O O O O O O O O O Hf O Hf O Hf O O Hf O O O O O Hf Hf O Hf O O O O O Hf O Hf Hf Hf O Hf O Hf O Hf O O O O O O Hf Hf Hf O Hf O O O Hf Hf Hf O O O O Hf Hf O O Mg O V O V O O O O Mg", "tags": "11100110101111110100100100100100010101110111101110000011010011101010010111211112112221122211221212112121222222211222121212121112221211212112111211111111111", "positions_angstrom": [[1.462, 4.661, 11.449], [0.613, 6.68, 13.034], [3.338, 8.572, 14.689], [1.158, 9.436, 7.388], [10.282, 9.322, 8.194], [7.256, 8.164, 13.646], [2.36, 0.005, 13.23], [3.871, 9.848, 6.702], [0.532, 5.071, 12.817], [7.702, 5.45, 6.653], [4.095, 0.106, 9.571], [7.084, 8.793, 12.135], [0.952, 6.884, 10.373], [1.04, 7.666, 11.825], [4.702, 9.483, 12.71], [9.514, 4.806, 12.36], [6.388, 6.367, 6.454], [0.72, 1.015, 11.514], [8.786, 3.986, 9.047], [4.925, 8.612, 6.532], [10.256, 4.627, 9.372], [4.45, 1.598, 9.023], [5.206, 7.167, 7.215], [6.058, 6.932, 13.578], [5.641, 7.363, 8.78], [8.546, 9.056, 5.614], [3.225, 9.15, 13.172], [4.771, 2.083, 7.51], [7.656, 3.997, 5.919], [1.118, 5.289, 9.958], [1.164, 9.407, 5.776], [3.706, 4.853, 8.11], [9.131, 0.048, 6.017], [4.927, 4.894, 9.186], [3.899, 6.18, 7.175], [8.122, 3.54, 10.443], [9.299, 10.493, 7.647], [8.278, 3.853, 12.034], [6.566, 0.804, 12.395], [4.512, 6.311, 11.295], [9.624, 7.906, 7.733], [10.285, 10.252, 11.138], [2.566, 8.084, 12.159], [8.17, 0.941, 12.598], [5.457, 10.009, 10.264], [0.422, 7.996, 5.368], [2.923, 0.021, 10.652], [6.947, 4.431, 12.753], [5.508, 6.215, 9.948], [3.931, 3.467, 7.278], [6.352, 2.299, 7.378], [4.395, 0.877, 6.467], [0.125, 0.099, 5.31], [2.744, 9.601, 5.517], [0.094, 8.955, 12.057], [2.316, 0.933, 11.861], [9.46, 7.758, 6.098], [1.289, 4.362, 13.988], [7.792, 2.586, 6.724], [8.871, 6.288, 5.878], [6.749, 9.207, 14.788], [8.79, 0.32, 11.23], [8.626, 7.484, 13.933], [8.246, 1.367, 5.735], [5.949, 9.911, 11.811], [8.867, 2.793, 7.936], [3.125, 2.253, 11.955], [2.251, 5.004, 8.809], [7.91, 5.144, 8.259], [3.91, 7.532, 15.745], [3.472, 9.816, 8.29], [0.069, 9.614, 9.704], [2.097, 2.437, 16.748], [3.063, 5.942, 19.039], [1.445, 9.448, 22.687], [8.498, 8.237, 16.815], [5.284, 7.889, 16.524], [8.331, 9.457, 19.043], [5.545, 5.953, 18.515], [6.688, 5.95, 22.689], [0.266, 6.93, 16.753], [4.559, 4.618, 13.482], [1.76, 7.698, 20.87], [9.503, 9.453, 22.637], [9.5, 5.957, 22.644], [0.365, 5.945, 18.986], [3.193, 2.41, 18.933], [5.54, 0.7, 22.258], [4.29, 4.207, 20.677], [8.132, 5.953, 21.168], [5.63, 9.342, 18.567], [9.541, 7.584, 18.454], [4.29, 0.7, 20.672], [7.016, 4.202, 20.874], [1.665, 5.744, 17.522], [7.015, 0.701, 20.873], [8.36, 5.975, 19.02], [4.246, 5.96, 22.635], [3.458, 2.874, 15.028], [5.789, 2.629, 18.656], [5.544, 4.202, 22.261], [4.559, 0.714, 18.497], [7.014, 7.702, 20.876], [9.508, 4.348, 18.55], [1.763, 0.7, 20.87], [9.542, 0.701, 20.683], [9.502, 2.451, 22.638], [6.689, 9.452, 22.69], [1.761, 4.204, 20.864], [2.878, 9.449, 21.154], [4.247, 9.452, 22.627], [4.523, 7.651, 18.598], [6.822, 9.322, 16.75], [0.298, 0.7, 22.265], [9.541, 4.204, 20.684], [5.54, 7.701, 22.262], [0.949, 2.003, 15.207], [0.298, 4.2, 22.265], [2.894, 7.727, 17.088], [0.295, 7.698, 22.268], [3.283, 4.254, 17.016], [1.444, 5.946, 22.688], [3.121, 9.518, 19.007], [1.445, 2.453, 22.681], [8.408, 3.97, 16.955], [5.764, 3.77, 16.111], [7.212, 2.451, 17.238], [2.881, 5.951, 21.156], [8.13, 9.452, 21.166], [4.247, 2.452, 22.626], [9.586, 0.458, 18.645], [6.689, 2.451, 22.685], [0.559, 9.47, 15.689], [8.578, 2.368, 18.976], [8.132, 2.451, 21.164], [1.822, 9.646, 17.348], [2.879, 2.453, 21.152], [0.778, 3.881, 17.524], [0.742, 0.995, 17.58], [9.543, 7.698, 20.684], [0.346, 9.23, 18.626], [4.556, 4.263, 18.638], [10.109, 0.655, 15.354], [4.29, 7.7, 20.674], [6.027, 0.743, 16.955], [2.808, 3.711, 12.993], [3.208, 0.632, 16.944], [5.736, 5.682, 12.485], [8.619, 0.838, 16.797], [4.373, 4.246, 15.285], [8.55, 2.483, 12.823], [8.908, 0.249, 13.862], [3.732, 6.003, 15.381], [6.789, 5.969, 10.904], [9.878, 7.802, 15.274]]}, "structure_after_r2SCAN": {"cell_angstrom": [10.5, 10.5, 28.0], "elements": "O O O O Si Si O Si Si Si Si O O Si O O O O Si O O O Si O O O Si Si O Si Si Si Si O O O O Si O O O Si O Si O O O O Si O O O O O O Si Si O Si O O O O O Si O O O O Si O O Hf O O O O O O O O O O O O O O Hf O Hf O Hf O O Hf O O O O O Hf Hf O Hf O O O O O Hf O Hf Hf Hf O Hf O Hf O Hf O O O O O O Hf Hf Hf O Hf O O O Hf Hf Hf O O O O Hf Hf O O Mg O V O V O O O O Mg", "tags": "11100110101111110100100100100100010101110111101110000011010011101010010111211112112221122211221212112121222222211222121212121112221211212112111211111111111", "positions_angstrom": [[1.44, 4.65, 11.445], [0.571, 6.646, 13.035], [3.203, 8.397, 14.635], [1.158, 9.436, 7.388], [10.282, 9.322, 8.194], [7.118, 8.039, 13.6], [2.28, -0.056, 13.214], [3.871, 9.848, 6.702], [0.466, 5.043, 12.797], [7.702, 5.45, 6.653], [4.05, 0.116, 9.568], [6.952, 8.72, 12.117], [0.886, 6.853, 10.365], [0.968, 7.637, 11.809], [4.621, 9.472, 12.756], [9.466, 4.78, 12.313], [6.388, 6.367, 6.454], [0.637, 0.97, 11.525], [8.786, 3.986, 9.047], [4.925, 8.612, 6.532], [10.259, 4.59, 9.37], [4.45, 1.598, 9.023], [5.206, 7.167, 7.215], [5.89, 6.835, 13.571], [5.641, 7.363, 8.78], [8.546, 9.056, 5.614], [3.14, 9.087, 13.158], [4.771, 2.083, 7.51], [7.656, 3.997, 5.919], [1.105, 5.275, 9.941], [1.164, 9.407, 5.776], [3.706, 4.853, 8.11], [9.131, 0.048, 6.017], [4.924, 4.883, 9.183], [3.899, 6.18, 7.175], [8.083, 3.522, 10.413], [9.299, 10.493, 7.647], [8.231, 3.828, 11.998], [6.484, 0.766, 12.356], [4.485, 6.285, 11.273], [9.624, 7.906, 7.733], [10.218, 10.205, 11.123], [2.499, 8.058, 12.098], [8.086, 0.901, 12.513], [5.375, 9.974, 10.276], [0.422, 7.996, 5.368], [2.849, -0.002, 10.621], [6.914, 4.412, 12.743], [5.506, 6.204, 9.935], [3.931, 3.467, 7.278], [6.352, 2.299, 7.378], [4.395, 0.877, 6.467], [0.125, 0.099, 5.31], [2.744, 9.601, 5.517], [0.002, 8.908, 12.056], [2.236, 0.877, 11.844], [9.46, 7.758, 6.098], [1.176, 4.285, 13.97], [7.792, 2.586, 6.724], [8.871, 6.288, 5.878], [6.644, 9.043, 14.786], [8.714, 0.258, 11.163], [8.482, 7.323, 13.808], [8.246, 1.367, 5.735], [5.849, 9.868, 11.816], [8.867, 2.793, 7.936], [3.05, 2.194, 11.915], [2.251, 5.004, 8.809], [7.91, 5.144, 8.259], [3.742, 7.294, 15.651], [3.472, 9.816, 8.29], [0.078, 9.576, 9.708], [1.888, 2.165, 16.659], [2.803, 5.65, 18.94], [1.162, 9.124, 22.583], [8.299, 7.897, 16.715], [5.108, 7.629, 16.455], [8.052, 9.145, 18.918], [5.291, 5.646, 18.455], [6.404, 5.625, 22.585], [0.085, 6.676, 16.664], [4.486, 4.423, 13.434], [1.476, 7.373, 20.766], [9.219, 9.128, 22.533], [9.216, 5.633, 22.54], [0.117, 5.628, 18.876], [2.923, 2.11, 18.825], [5.257, 0.376, 22.154], [4.006, 3.883, 20.573], [7.848, 5.629, 21.064], [5.37, 9.046, 18.526], [9.308, 7.254, 18.346], [4.006, 0.376, 20.568], [6.732, 3.878, 20.77], [1.431, 5.44, 17.421], [6.731, 0.377, 20.769], [8.115, 5.641, 18.904], [3.962, 5.636, 22.531], [3.261, 2.663, 14.917], [5.533, 2.32, 18.596], [5.26, 3.877, 22.157], [4.306, 0.401, 18.406], [6.73, 7.377, 20.772], [9.268, 4.018, 18.439], [1.48, 0.376, 20.766], [9.259, 0.377, 20.579], [9.218, 2.127, 22.534], [6.405, 9.127, 22.586], [1.477, 3.88, 20.76], [2.594, 9.125, 21.05], [3.963, 9.128, 22.523], [4.281, 7.346, 18.504], [6.657, 9.053, 16.75], [0.014, 0.375, 22.16], [9.258, 3.88, 20.58], [5.256, 7.376, 22.158], [0.717, 1.794, 15.135], [0.014, 3.876, 22.161], [2.692, 7.448, 16.972], [0.012, 7.374, 22.164], [3.05, 3.984, 16.92], [1.161, 5.622, 22.584], [2.848, 9.202, 18.912], [1.161, 2.129, 22.577], [8.217, 3.597, 16.832], [5.546, 3.493, 16.098], [6.959, 2.131, 17.17], [2.597, 5.627, 21.052], [7.846, 9.127, 21.062], [3.964, 2.128, 22.522], [9.342, 0.13, 18.55], [6.405, 2.127, 22.581], [0.354, 9.221, 15.573], [8.305, 2.047, 18.886], [7.849, 2.127, 21.06], [1.582, 9.338, 17.249], [2.596, 2.128, 21.048], [0.548, 3.575, 17.441], [0.486, 0.697, 17.472], [9.259, 7.374, 20.58], [0.085, 8.926, 18.52], [4.308, 3.955, 18.541], [9.911, 0.422, 15.316], [4.006, 7.376, 20.57], [5.768, 0.443, 16.905], [2.676, 3.666, 12.899], [2.96, 0.329, 16.85], [5.626, 5.575, 12.471], [8.351, 0.47, 16.729], [4.205, 4.006, 15.201], [8.488, 2.434, 12.748], [8.758, 0.162, 13.781], [3.572, 5.758, 15.297], [6.748, 5.927, 10.923], [9.718, 7.552, 15.175]]}, "run_times": ["melt and quench of 2 cells with the learned potential PET-MAD, 64 runs (155 atoms): 1,816 to 5,618 s each on 4 vCPUs (AMD EPYC, Intel Xeon).", "r²SCAN relaxation, 128 runs (155 atoms): 90 to 798 s each on 16 vCPUs (AMD EPYC, Intel Xeon).", "HSE06 single point, 4 runs (155 atoms): 434 to 780 s each on 16 vCPUs (AMD EPYC)."]}